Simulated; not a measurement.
{"property": "how strain changes a hop's barrier", "host": "zinc-blende CdTe", "formula": "CdTe", "defect": "Ti on a site of Cd paired with a vacancy of Cd", "symbol": "Ti_Cd–v_Cd", "method": "Plane-wave PAW DFT, in a supercell of 256 sites with one k-point away from Γ, Gaussian smearing of 0.01 eV and no symmetry, at 0 K and without vibrations, dispersion or spin–orbit coupling. The starts are the lowest form and the highest saddle of the lowest path for long-range travel that a search with elastic bands had found in r²SCAN, without strain and with an older build. That path keeps the vacancy within 6.5 Å of the guest. r²SCAN relaxed the atoms to 0.005 eV/Å without strain, and to 0.01 at each strain of the series. The saddle, to twice those forces, came from a minimum-mode search that tested its curvature and order once but not its ends, and was mostly followed by relaxations across that mode and our own Newton steps along it. HSE06 and PBEsol each moved the atoms again, without strain. Each method has its own lattice and elastic constants, and its cutoff's middle is 450 eV in r²SCAN, 390 eV in HSE06 and 390 eV in PBEsol. Each relaxed cell was searched for lower electronic states. A strained one starts from the unstrained structure and magnetic order, so another form may come lower under strain. Dipoles come from the stress less the perfect supercell's, averaged over the defect's own symmetry.", "known_error": "This kind missed its check against measurements. The main methods missed five measured migration volumes, all small, by 93% of their mean size on average. Only one was in a host with a gap, germanium, where r²SCAN has the right sign but over twice the size. No saddle's anisotropy was checked. A migration volume can depend on the supercell's size, mostly in oxides and Ge. In r²SCAN a larger supercell changed 13 of 77 migration volumes by over 10% and 0.5 Å³, with a median of 19% among those. Ten of them were among the 32 in oxides, and two among the five in Ge.", "definitions": "Strain and stress are positive in tension. The conventional cell's a lies along x and its b in the plane of x and y, and tensors are listed as xx, yy, zz, yz, xz and xy. The elastic dipole is minus the formation energy's slope in the strain, with the atoms' chemical potentials fixed. The relaxation volume is that energy's slope in the pressure, where 1 Å³ is 6.24 meV/GPa. It's the crystal's change of volume at a fixed number of sites. An atom's listed neighbours are only its nearest, and may leave out bonds that are over about a tenth longer. So these volumes and the series leave out the new site that a vacancy's atom may take elsewhere, which its formation volume and enthalpy would include. The barrier is the saddle's energy over the lowest form's, which needn't lie beside it, and leaves out the defect's formation. The migration dipole is the saddle's less the mean over the lowest form's orientations, and a positive migration volume means that pressure raises the barrier. Under biaxial strain the crystal is a film on the named plane with a free face, and under uniaxial stress a bar along the named direction with free sides, both by linear elasticity. Slopes are for the printed orientation under each equivalent plane or direction. The series takes at each sign the one that lowers the energy most, as if the defect could turn, and does so for the form and the saddle separately, so it gives the easiest copy of this hop, which needn't be enough for long-range travel. The barrier's slopes hold only while a strain splits the lowest form's orientations by less than kT.", "notes": ["This charge needn't be the stable one at a given Fermi level."], "host_crystal": {"space_group": "F-43m", "a_b_c_Å": {"r²SCAN": [6.557, 6.557, 6.557], "HSE06": [6.564, 6.564, 6.564], "PBEsol": [6.489, 6.489, 6.489]}, "volume_per_atom_Å3": {"r²SCAN": 35.25, "HSE06": 35.35, "PBEsol": 34.16}, "bulk_modulus_GPa": {"r²SCAN": 40, "HSE06": 40, "PBEsol": 41}, "elastic_constants_in_r²SCAN_GPa": {"C11": 52, "C12": 35, "C44": 20}, "band_gap_eV": {"r²SCAN": 1.17, "HSE06": 1.5, "PBEsol": 0.65}, "gap_under_pressure_meV_per_GPa": {"r²SCAN": 79.7, "HSE06": 86.0, "PBEsol": 70.5}}, "lowest_form": {"charge": 0, "net_spin_μB": 0, "structure_in_r²SCAN": {"point_group_within_0.04_Å": "m", "in_words": "One Ti has 4 Te at 2.57 to 2.68 Å, and lies on a site of Cd, which in the perfect crystal has 4 neighbours at a mean 2.84 Å. A site of Cd, which in the perfect crystal has 4 neighbours at a mean 2.84 Å, is empty, with 3 Te at 2.51 to 2.53 Å and 1 Te at 2.97 Å from its middle. The host's other largest moves are Te by 0.33 Å, Te by 0.33 Å and Te by 0.31 Å.", "nearest_atoms_Å": ["Ti -1.65 -1.65 0.00", "Te 3.11 0.19 1.43", "Te 0.19 3.11 1.43", "Te 3.10 3.10 -1.46", "Te -0.16 -0.16 -1.49", "Te -0.07 -3.15 1.54", "Te -3.15 -0.07 1.54", "Te -3.20 -3.20 -1.55"]}, "Bader_charges_and_volumes_in_r²SCAN": "Ti +1.52 e and 13.5 Å³; the perfect host's Cd +0.62 e and 24.9 Å³; the perfect host's Te -0.62 e and 45.6 Å³", "elastic_dipole_eV": {"r²SCAN": [-7.3, -7.3, -7.7, 0.0, 0.0, 0.3], "HSE06": [-6.4, -6.4, -6.9, 0.1, 0.1, 0.5], "PBEsol": [-9.1, -9.1, -9.5, 0.1, 0.1, 0.4]}, "relaxation_volume_Å3": {"r²SCAN": -29.5, "HSE06": -26.6, "PBEsol": -35.7}}, "saddle": {"charge": 0, "net_spin_μB": 0, "structure_in_r²SCAN": {"point_group_within_0.04_Å": "m", "in_words": "One Ti lies between the sites, with 3 Te at 2.54 to 2.65 Å. A site of Cd, which in the perfect crystal has 4 neighbours at a mean 2.84 Å, is empty, with 1 Te at 2.40 Å and 3 Te at 2.72 to 2.82 Å from its middle. A site of Cd, which in the perfect crystal has 4 neighbours at a mean 2.84 Å, is empty, with 3 Te at 2.50 to 2.52 Å and 1 Te at 2.87 Å from its middle. The host's other largest moves are Te by 0.44 Å, Te by 0.37 Å, Te by 0.37 Å and Te by 0.32 Å.", "nearest_atoms_Å": ["Ti -0.50 -0.50 0.45", "Te -2.77 -2.77 -1.62", "Te 3.23 0.36 1.23", "Te 0.36 3.23 1.23", "Te 3.33 3.33 -1.71", "Te 0.23 0.23 -1.88", "Te 0.24 -2.88 1.35", "Te -2.88 0.24 1.35"]}, "Bader_charges_and_volumes_in_r²SCAN": "Ti +1.51 e and 14.9 Å³", "elastic_dipole_eV": {"r²SCAN": [-10.4, -10.4, -8.4, -0.7, -0.7, -1.3], "HSE06": [-9.3, -9.3, -7.5, -0.6, -0.6, -1.0], "PBEsol": [-13.2, -13.2, -11.2, -1.2, -1.2, -1.9]}, "relaxation_volume_Å3": {"r²SCAN": -38.6, "HSE06": -35.4, "PBEsol": -48.5}}, "hop": {"largest_moves_between_its_ends": "Ti by (1.7, 1.7, 1.0) Å", "barrier_eV": {"r²SCAN": 1.27, "HSE06": 1.36, "PBEsol": 1.08}, "migration_dipole_eV": {"r²SCAN": [-2.9, -2.9, -1.0, -0.7, -0.7, -1.3], "HSE06": [-2.8, -2.8, -1.0, -0.6, -0.6, -1.0], "PBEsol": [-4.0, -4.0, -2.0, -1.2, -1.2, -1.9]}, "migration_volume_Å3": {"r²SCAN": -9.1, "HSE06": -8.8, "PBEsol": -12.8}, "slopes_of_the_barrier": {"meV_per_%_of_biaxial_strain": {"(0 0 1)": {"r²SCAN": 46, "HSE06": 43, "PBEsol": 53}, "(0 1 0), (1 0 0)": {"r²SCAN": 0, "HSE06": 2, "PBEsol": 6}}, "meV_per_%_of_strain_under_uniaxial_stress": {"[1 1 0]": {"r²SCAN": 36, "HSE06": 31, "PBEsol": 45}, "[1 -1 0]": {"r²SCAN": 10, "HSE06": 11, "PBEsol": 8}, "[1 0 -1], [0 1 -1]": {"r²SCAN": -7, "HSE06": -5, "PBEsol": -9}, "[0 1 1], [1 0 1]": {"r²SCAN": 7, "HSE06": 6, "PBEsol": 15}}}, "classical_rates_with_an_assumed_prefactor_of_1e13_per_s": {"at_400_°C": {"log10_of_hops_per_s": {"r²SCAN": 3.5, "HSE06": 2.8, "PBEsol": 4.9}, "factor_at_1_GPa_of_pressure": {"r²SCAN": 2.7, "HSE06": 2.6, "PBEsol": 4.0}, "range_of_the_methods_in_decades": 2.1}}}, "agreement_of_the_methods": "Each of the defect's volumes and slopes has 3 methods. Of the 8 that aren't close to zero, they agree on every sign, and their range is a median 30% of the largest size.", "series_in_r²SCAN": {"hydrostatic_pressure": {"volume_change_%": [-1.5, 0.0, 1.5], "pressure_GPa": [0.63, 0.0, -0.58], "lowest_form": {"change_in_formation_energy_meV": [-123, 0, 100], "mean_distance_from_Ti_to_its_4_nearest_Te_Å": [2.639, 2.646, 2.652], "mean_distance_from_an_empty_site_of_Cd_to_its_neighbours_Å": [2.573, 2.629, 2.686]}, "saddle": {"change_in_formation_energy_meV": [-161, 0, 131], "mean_distance_from_Ti_to_its_3_nearest_Te_Å": [2.617, 2.617, 2.618], "mean_distance_from_an_empty_site_of_Cd_to_its_neighbours_Å": [2.595, 2.63, 2.665]}, "barrier_eV": [1.235, 1.273, 1.304]}, "biaxial_strain_on_(0 0 1)_unless_another_is_named": {"strain_%": [-2.0, -1.0, 0.0, 1.0, 2.0], "stress_GPa": [-0.84, -0.41, 0.0, 0.38, 0.74], "volume_change_per_unit_strain": 0.65, "lowest_form": {"plane": ["(0 1 0)", "(0 1 0)", null, "(0 0 1)", "(0 0 1)"], "change_in_formation_energy_meV": [-126, -57, 0, 36, 62], "mean_distance_from_Ti_to_its_4_nearest_Te_Å": [2.639, 2.642, 2.646, 2.648, 2.651], "mean_distance_from_an_empty_site_of_Cd_to_its_neighbours_Å": [2.586, 2.607, 2.629, 2.658, 2.688]}, "saddle": {"plane": ["(0 0 1)", "(0 0 1)", null, "(0 1 0)", "(0 1 0)"], "change_in_formation_energy_meV": [-237, -107, 0, 24, 7], "mean_distance_from_Ti_to_its_3_nearest_Te_Å": [2.625, 2.621, 2.617, 2.621, 2.628], "mean_distance_from_an_empty_site_of_Cd_to_its_neighbours_Å": [2.598, 2.614, 2.63, 2.646, 2.663]}, "barrier_eV": [1.163, 1.224, 1.273, 1.261, 1.219]}, "uniaxial_stress_along_[1 1 0]_unless_another_is_named": {"strain_%": [-1.0, 0.0, 1.0], "stress_GPa": [-0.4, 0.0, 0.39], "volume_change_per_unit_strain": 0.33, "lowest_form": {"direction": ["[1 0 -1]", null, "[1 1 0]"], "change_in_formation_energy_meV": [-29, 0, 14], "mean_distance_from_Ti_to_its_4_nearest_Te_Å": [2.644, 2.646, 2.646], "mean_distance_from_an_empty_site_of_Cd_to_its_neighbours_Å": [2.616, 2.629, 2.646]}, "saddle": {"direction": ["[1 1 0]", null, "[1 0 -1]"], "change_in_formation_energy_meV": [-68, 0, 11], "mean_distance_from_Ti_to_its_3_nearest_Te_Å": [2.622, 2.617, 2.622], "mean_distance_from_an_empty_site_of_Cd_to_its_neighbours_Å": [2.618, 2.63, 2.636]}, "barrier_eV": [1.235, 1.273, 1.27]}}, "run_times": ["r²SCAN relaxation and search for lower states of the perfect supercell, in the DFT code (256 atoms): 874 s on 32 vCPUs (Intel Xeon).", "r²SCAN relaxation and search for lower states, in the DFT code (255 atoms): 2,210 s on 32 vCPUs (Intel Xeon 6975P-C).", "r²SCAN relaxations and searches for lower states under strain of the perfect supercell, in the DFT code, 5 runs (256 atoms): 649 to 2,309 s each on 32 vCPUs (AMD EPYC, AMD EPYC 9755).", "r²SCAN relaxations and searches for lower states under strain, in the DFT code (255 atoms): 14,456 s on 32 vCPUs (Intel Xeon 6975P-C).", "r²SCAN saddle search and search for lower states, in the DFT code (255 atoms): 5,863 s on 32 vCPUs (Intel Xeon 6975P-C).", "r²SCAN saddle searches and searches for lower states under strain, in the DFT code, in which at least one calculation stopped for want of memory (255 atoms): 9,491 s on 32 vCPUs (AMD EPYC 9755).", "r²SCAN saddle searches and searches for lower states under strain, in the DFT code (255 atoms): 9,636 s on 32 vCPUs (AMD EPYC).", "HSE06 relaxation and search for lower states of the perfect supercell, in the DFT code (256 atoms): 171 s on one H100.", "HSE06 relaxation and search for lower states, in the DFT code (255 atoms): 210 s on one H100.", "HSE06 saddle search and search for lower states, in the DFT code (255 atoms): 368 s on one H100.", "PBEsol relaxation and search for lower states of the perfect supercell, in the DFT code (256 atoms): 576 s on 32 vCPUs (AMD EPYC 9755).", "PBEsol relaxation and search for lower states, in the DFT code (255 atoms): 1,189 s on 32 vCPUs (AMD EPYC 9755).", "PBEsol saddle search and search for lower states, in the DFT code (255 atoms): 1,321 s on 32 vCPUs (AMD EPYC 9755)."]}